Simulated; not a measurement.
{"formula": "Ca3Pb(CO3)4", "space_group": "R32", "property": "refractive index and optical absorption", "method": {"name": "r²SCAN by independent particles, moved to HSE06's gap, without excitons, local fields, phonons or spin–orbit coupling", "program": "dft", "known_error": "In our tests on 54 crystals with direct gaps over 1.2 eV, it missed the refractive index measured below the gap by 3% on average, while Abbe numbers were about a quarter too high, and absorption near the edge was often only half the measured."}, "notes": ["Local fields, which are strong in a molecule or a molecular ion, would lower the index most along its bonds, and can halve the birefringence, though they hardly changed a carbonate's. If p, d or f levels of Pb form a band edge, spin–orbit coupling mixes them, which can brighten a weak or forbidden transition, though not one that parity forbids, and can shrink the spread between polarisations.", "The onsets share the error of HSE06's gap. In our tests on 56 compounds of Tl, Pb or Bi, HSE06 without spin–orbit coupling missed the measured gap by 0.5 eV on average, and was usually too wide.", "Coordinates of k are in the reciprocal axes of the conventional cell.", "The remaining notes are on the crystal's structure and ground state.", "The gap in r²SCAN is typically 20 to 30% too narrow, by our tests.", "With spin–orbit coupling a gap in r²SCAN is usually too narrow, so it needn't be nearer the real one than the gap without."], "caution": "Some of these results are doubtful; see the notes after them.", "values": {"refractive_index_at_long_wavelengths": 1.7, "electronic_permittivity": 2.89, "refractive_index_at_589_nm": 1.72, "refractive_index_at_589_nm_by_polarisation": {"across c": 1.78, "along c": 1.6}, "birefringence_at_long_wavelengths": 0.168, "birefringence_at_589_nm": 0.179, "abbe_number": 44, "onset_of_direct_absorption_at_1_per_μm_eV": 5.91, "onset_above_band_gap_eV": 0.06, "onset_of_direct_absorption_at_10_per_μm_eV": 5.93, "direct_absorption_at_589_nm_per_μm": 0, "efficiency_of_an_ideal_solar_cell_0.5_μm_thick_by_direct_absorption_percent": 0.0}, "structure": {"cell": {"a": 10.192, "c": 8.735}, "sites": [["Ca", "9d", 0.5339, 0, 0], ["Pb", "3a", 0, 0, 0], ["C", "3b", 0, 0, 0.5], ["C", "9e", 0.4658, 0, 0.5], ["O", "9e", 0.5919, 0, 0.5], ["O", "9e", 0.8738, 0, 0.5], ["O", "18f", 0.0067, 0.2074, 0.824]], "relaxed_in": "r²SCAN", "starting_structure": "a calculated one from the Alexandria database"}, "ground_state": {"method": "r²SCAN", "program": "dft", "energy_above_hull_meV_per_atom": 12, "magnetic_order": "none"}, "notes_on_the_results": {"notes": ["Every transition is moved up by 1.00 eV, which makes the least direct gap 5.91 eV, as in HSE06. The band gap in HSE06 is 5.85 eV, and without phonons nothing is absorbed between the two.", "The transition across r²SCAN's least direct gap, at a point near k = (0, 1, 0.38), is weak: its Kane energy 2|p|²/m is 0.50 eV, as a mean over polarisations (0.75 across c and 0.00 along c). The first transition at that point whose mean Kane energy is 1 eV or more lies 0.99 eV higher. But absorption is strong just above that gap, so the transition across the least direct gap doesn't describe the edge.", "Some polarisation reaches 1 per μm at 5.91 eV, and at 6.01 eV all of them do, a spread of 0.10 eV. By axis, it is first reached at 5.91 eV across c and 6.01 eV along c.", "Up to 13 eV, the mean ε₂, smoothed by 0.1 eV, has 6 peaks, of which the lowest in energy and the most prominent are 1.3 at 6.3 eV, 2.4 at 7.3 eV, 5.5 at 8.6 eV and 2.1 at 11.5 eV.", "Spin–orbit coupling, which is left out, narrows the least direct gap by 0.98 eV, and may move the onsets by as much."]}, "run_times": {"this_property": ["HSE06 single point with band energies (20 atoms, 3×3×3 k-mesh, bands at 5 k-points): 32 s on 16 vCPUs (AMD EPYC).", "r²SCAN single point with independent-particle optics (20 atoms, 80 k-points, 139 bands, k·p interpolation between the k-points): 47 s on 4 vCPUs (AMD EPYC).", "r²SCAN single point with independent-particle optics (20 atoms, 80 k-points, 1 k-point for the optics, 52 empty bands): 19 s on 4 vCPUs (AMD EPYC).", "Together these used 13 vCPU-minutes."]}}